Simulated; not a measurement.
{"formula": "KGeH3", "space_group": "P2_1/m", "property": "Bader charges", "method": {"name": "r²SCAN, with Bader's analysis of the density", "program": "our DFT code", "known_error": "In our tests on over 100 crystals, our DFT code's and VASP's mean charges of an element differed by 0.01 e in the median, and by about 0.3 e at most, in perchlorates, where our DFT code's match a calculation with all the electrons."}, "notes": ["A Bader charge is not an oxidation state: in a salt it's usually smaller, and in an alloy it also counts how the atoms share the space.", "Our own script averages the atoms' charges, and gives any maximum of the density on a bond between two like atoms of a non-metal or metalloid to those atoms.", "The remaining notes are on the crystal's structure and ground state.", "The gap in r²SCAN is typically 20 to 30% too narrow, by our tests."], "values": {"mean_charges_e": {"K": 0.84, "Ge": 0.54, "H": -0.46}, "mean_basin_volumes_Å3": {"K": 21.9, "Ge": 25.4, "H": 12.2}}, "structure": {"cell": {"a": 4.789, "b": 5.369, "c": 6.956, "beta": 110.13}, "sites": [["K", "2e", 0.1412, 0.25, 0.2529], ["Ge", "2e", 0.3817, 0.25, 0.8195], ["H", "2e", 0.7221, 0.25, 0.8363], ["H", "4f", 0.3018, 0.0346, 0.649]], "relaxed_in": "r²SCAN", "starting_structure": "a calculated one, made by putting other elements into a structure from the Materials Project or the Crystallography Open Database and relaxing it with the learned potential PET-OMat"}, "ground_state": {"method": "r²SCAN", "program": "our DFT code", "energy_above_hull_meV_per_atom": 0, "magnetic_order": "none"}, "run_times": {"this_property": ["Our DFT code, r²SCAN single point with Bader charges (10 atoms, 216 k-points): 15 s on 4 vCPUs (Intel Xeon)."]}}